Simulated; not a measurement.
{"series": "Crystals of W with 2 ligands bound by 1 N and 1 O, 2 ligands bound by 1 O", "what_changes": "the ligands, or the crystal's form", "about": "These values are gathered from the members' own records, and the series may have further members that aren't given here. A pair of members is compared in the methods that have both. The methods disagree on it if two put it in opposite orders, each by more than any stated margin, and it's otherwise too close to tell if one is within that margin. Signs are counted likewise. A percentage is null where the mean size is within the margin. Agreement between methods doesn't show that they're right.", "quantities": [{"quantity": "the static energy of sublimation, in kJ/mol", "methods_and_checks": ["Plane-wave PAW DFT in VASP 6.6.1, at 520 eV, without spin–orbit coupling. rev-vdW-DF2 relaxed the crystal, with its cell and in its starting symmetry unless a mode at Γ proved clearly unstable, and the free molecule. r²SCAN-D4, r²SCAN+rVV10 and, in all but the dearest crystals, PBE0-D4 are single points on those structures. The compound is taken to stay this crystal and to evaporate whole: melting, other crystal forms, the loss of a ligand and decomposition weren't calculated, so a value doesn't show that it can be sublimed. In a check against measurements, rev-vdW-DF2 met our marks for enthalpies and temperatures, but missed our mark for changes between like compounds. They're mostly halides, carbonyls, cyclopentadienyls and β-diketonates, with no amide or alkoxide. Some vibrations, single points and gases' shapes were redone after its first scores. On 69 measured crystals the enthalpy's mean error was 13% in rev-vdW-DF2, 13% in r²SCAN-D4, 19% in r²SCAN+rVV10 and 11% in PBE0-D4, with biases of +8%, +3%, +17% and +3%. Part of that is the measurements', as two of one compound differ by 13% on average, in the 39 that have several. In rev-vdW-DF2 the change between 92 like pairs was off by 14 kJ/mol (81% of its mean size), with the right sign in 40 of the 53 changes of 10 kJ/mol or more. On 29, the kelvins at which a measured pressure is reached were off by 8%, 12%, 8% and 12%, in that order of methods, and the pressures by a mean 1.0, 1.6, 1.0 and 1.7 powers of ten. For the 16 metal-organics, hypothetical packings included, log10 of the calculated pressure over the measured one averaged +1.2, +1.9, +0.1 and +2.4, and 9 M(acac)3's entropies of sublimation were 12 to 20% too high, which r²SCAN+rVV10's high enthalpies offset. Hypothetical packings were off by 24% in 25 enthalpies and 15% in 6 temperatures, in rev-vdW-DF2. The worst temperature, ZrBr4's, was off by -44%."], "members": [{"member": "W(C6H9N2O)2O2 (C6H9N2O is CC(C)([O-])n1cccn1) in Cc, hypothetical, packed as its analogue in COD 2007167", "rev-vdW-DF2": 164.2, "r²SCAN-D4": 158.3, "r²SCAN+rVV10": 173.5, "PBE0-D4": 158.7}, {"member": "W(C8H10NO)2O2 (C8H10NO is CC(C)([O-])c1ccccn1) in Pbca, COD 7051397", "rev-vdW-DF2": 173.8, "r²SCAN-D4": 170.6, "r²SCAN+rVV10": 183.7, "PBE0-D4": 171.2}], "agreement": {"margin": 2.0, "all methods": {"on_each_member's_sign": {"agree": 2, "disagree": 0}, "on_each_pair's_order": {"agree": 1, "disagree": 0}}, "r²SCAN-D4 against rev-vdW-DF2": {"on_each_member's_sign": {"agree": 2, "disagree": 0}, "on_each_pair's_order": {"agree": 1, "disagree": 0}, "mean_difference": -4.55, "mean_absolute_difference_as_percent_of_the_mean_size": 2.7, "mean_absolute_difference_in_changes_between_members_as_percent_of_their_mean_size": 28.1}, "r²SCAN+rVV10 against rev-vdW-DF2": {"on_each_member's_sign": {"agree": 2, "disagree": 0}, "on_each_pair's_order": {"agree": 1, "disagree": 0}, "mean_difference": 9.6, "mean_absolute_difference_as_percent_of_the_mean_size": 5.7, "mean_absolute_difference_in_changes_between_members_as_percent_of_their_mean_size": 6.2}, "PBE0-D4 against rev-vdW-DF2": {"on_each_member's_sign": {"agree": 2, "disagree": 0}, "on_each_pair's_order": {"agree": 1, "disagree": 0}, "mean_difference": -4.05, "mean_absolute_difference_as_percent_of_the_mean_size": 2.4, "mean_absolute_difference_in_changes_between_members_as_percent_of_their_mean_size": 30.2}}}]}